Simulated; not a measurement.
{"formula": "NaLiCu2Cl4", "space_group": "I-42m", "property": "spin–orbit splittings at the band edges", "method": {"name": "r²SCAN with spin–orbit coupling", "program": "dft", "known_error": "In our tests on 11 semiconductors with no atom heavier than tellurium, r²SCAN's split-off energies were typically 5% under the measured ones (in Carrier and Wei, arXiv:cond-mat/0403409), while its gaps are usually too narrow, and its spin splittings have had only one test against measurement (Sakano et al., arXiv:1205.3005)."}, "notes": ["The bands, and so the gap, were made self-consistent with spin–orbit coupling, with no atom moved.", "The remaining notes are on the crystal's structure and ground state.", "r²SCAN binds monovalent Cu in halides too weakly against divalent Cu and the metal, by 0.3 to 0.5 eV for each Cu atom in our tests against measurement. So it makes the real CuCl, CuBr and CuI unstable, and halides with less Cu too stable.", "r²SCAN puts Cu's and Ag's filled d levels too high, so such a compound's gap is typically 1 to 2 eV too narrow, and can close."], "structure": {"cell": {"a": 5.65, "c": 10.771}, "sites": [["Na", "2a", 0, 0, 0], ["Li", "2b", 0, 0, 0.5], ["Cu", "4d", 0, 0.5, 0.25], ["Cl", "8i", 0.2281, 0.2281, 0.3621]], "relaxed_in": "r²SCAN", "starting_structure": "a calculated one from the Alexandria database"}, "values": {"r²SCAN_gap_without_the_coupling_eV": 2.06, "r²SCAN_gap_with_the_coupling_eV": 1.98, "valence_top_at": "Γ", "conduction_bottom_at": "Γ", "valence_split_off_energy_eV": 0.099, "valence_spin_splitting_meV": 0, "valence_spin_splitting_coefficient_α_eV_Å": "under 0.05", "conduction_spin_splitting_meV": 0, "conduction_spin_splitting_coefficient_α_eV_Å": "under 0.05"}, "ground_state": {"method": "r²SCAN", "program": "dft", "energy_above_hull_meV_per_atom": 65, "magnetic_order": "none"}, "notes_on_the_results": {"notes": ["Without the coupling, the valence edge at Γ has three levels within 13 meV. With it, the second pair of levels there lies 95 meV lower than the first, and the third 104 meV lower. That fits one threefold level which the crystal field has split, with a split-off energy of 99 meV, though the levels' orbitals weren't examined. The coupling has the reverse of its sign in p orbitals, so papers often give this energy a minus sign.", "Without the coupling, the conduction edge isn't a threefold level that lies clear of the other bands, so it gets no split-off energy.", "Spins at the valence edge: the band's two branches lie within 1 meV of each other. Near Γ they have no splitting that is linear in k, or one with a coefficient under 0.05 eV Å. The fit gives about 0.020, which is too small to be resolved here.", "Spins at the conduction edge: the band's two branches lie within 1 meV of each other. Near Γ they have no splitting that is linear in k, or one with a coefficient under 0.05 eV Å. The fit gives about 0.014, which is too small to be resolved here."]}, "run_times": {"this_property": ["r²SCAN+SOC single point with band energies (8 atoms, 75 k-points, with a search for the band edges over many further k-points): 13 s on 16 vCPUs (AMD EPYC)."]}}